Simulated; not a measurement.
{"formula": "Rb2SmErS4", "space_group": "P2/m", "property": "refractive index and optical absorption", "method": {"name": "r²SCAN+rVV10 by independent particles, moved to HSE06's gap, without excitons, local fields, phonons or spin–orbit coupling", "program": "our DFT code", "known_error": "We have no test with 4f electrons held in the core, and in our tests on 54 other crystals with direct gaps over 1.2 eV, it missed the refractive index measured below the gap by 3% on average."}, "notes": ["The 4f electrons of Sm and Er are held in the core, so every transition from or to them is missing, and the real crystal can absorb light below these onsets.", "The onsets share the error of HSE06's gap. In our tests on six semiconductors with 4f electrons in the core, HSE06's gap was narrower than the measured one, mostly an edge of absorption, by 0.35 eV on average and by up to 0.6.", "The remaining notes are on the crystal's structure and ground state.", "Sm and Er are calculated as trivalent, with their 4f electrons held in the core, so those moments and levels are left out. Their PAW files are pslibrary's, regenerated with an added f projector that was set by agreement with VASP.", "Sm's empty 4f level may really lie below the conduction band, and narrow the gap.", "The gap in r²SCAN+rVV10 is usually too narrow, unless a real 4f level lies inside it."], "structure": {"cell": {"a": 7.043, "b": 4.064, "c": 7.968, "beta": 107.12}, "sites": [["Rb", "1a", 0, 0, 0], ["Rb", "1e", 0.5, 0.5, 0], ["Sm", "1f", 0, 0.5, 0.5], ["Er", "1g", 0.5, 0, 0.5], ["S", "2m", 0.2392, 0, 0.6962], ["S", "2n", 0.2757, 0.5, 0.3067]], "relaxed_in": "r²SCAN+rVV10", "starting_structure": "a calculated one from the Alexandria database"}, "values": {"refractive_index_at_long_wavelengths": 2.16, "electronic_permittivity": 4.66, "refractive_index_at_589_nm": 2.26, "refractive_index_at_589_nm_by_polarisation": {"perpendicular to the ab plane": 2.18, "along b": 2.3, "along a": 2.3}, "birefringence_at_long_wavelengths": 0.093, "birefringence_at_589_nm": 0.118, "abbe_number": 15, "onset_of_direct_absorption_at_1_per_μm_eV": 3.7, "onset_above_band_gap_eV": 0.54, "onset_of_direct_absorption_at_10_per_μm_eV": 3.84, "direct_absorption_at_589_nm_per_μm": 0, "efficiency_of_an_ideal_solar_cell_0.5_μm_thick_by_direct_absorption_percent": 0.7}, "ground_state": {"method": "r²SCAN+rVV10", "program": "our DFT code", "energy_above_hull_meV_per_atom": 4, "magnetic_order_without_4f_moments": "none"}, "notes_on_the_results": {"notes": ["Every transition is moved up by 0.60 eV, which makes the least direct gap 3.15 eV, as in HSE06. That is also its band gap.", "The transition across r²SCAN+rVV10's least direct gap, at Γ, is weak: its Kane energy 2|p|²/m is 0.04 eV, as a mean over polarisations. That is summed over the 2 transitions within about 0.03 eV of the lowest. The first transition at that point whose mean Kane energy is 1 eV or more lies 0.65 eV higher.", "Direct absorption that is under 1 per μm, but can still matter in a thick piece, begins at the least direct gap of 3.15 eV.", "Some polarisation reaches 1 per μm at 3.66 eV, and at 3.74 eV all of them do, a spread of 0.08 eV. The first polarisation lies along b and the last at 7° from c, 90° apart.", "Up to 10 eV, the mean ε₂, smoothed by 0.1 eV, has peaks of 6.2 at 4.6 eV and 7.5 at 7.1 eV.", "Sunlight (AM1.5G) offers 1.2 mA/cm² above the band gap of 3.15 eV, of which a film 500 nm thick on a mirror, with no reflection at its front, absorbs 0.3. With only the radiative loss of a perfect absorber with that gap, a film's efficiency would be 0.7%."]}, "run_times": {"this_property": ["Our DFT code, HSE06 single point with band energies (8 atoms, 50 k-points, bands at 5 k-points): 2.1 min on 16 vCPUs (Intel Xeon).", "Our DFT code, r²SCAN+rVV10 single point with independent-particle optics (8 atoms, 80 k-points, 82 bands, k·p interpolation between the k-points): 72 s on 4 vCPUs (Intel Xeon).", "Our DFT code, r²SCAN+rVV10 single point with independent-particle optics (8 atoms, 80 k-points, 1 k-point for the optics, 28 empty bands): 37 s on 4 vCPUs (Intel Xeon).", "Together these used 41 vCPU-minutes."]}}